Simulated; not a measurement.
{"formula": "P2O5", "space_group": "Pnma", "property": "point defect", "of": {"defect": "C on O's site", "site": ["O", "8d", 0.1299, 0.0017, 0.2905]}, "method": {"name": "r²SCAN+rVV10 supercell at one k-point, searched from several starting structures in PBEsol, corrected for its size, and set against HSE06's band edges", "program": "VASP 6.6.1, with our DFT code for the band edges and the permittivity, and pydefect 0.10.1 for the correction", "known_error": "Twenty-four acceptors' levels were 0.26 eV from measured ones on average, and mostly too deep; formation energies were 0.5 eV off for Schottky and Frenkel pairs, nearly all in halides, and a like calculation of neutral oxygen vacancies was 0.8 eV off."}, "notes": ["Charges from +2 to −2 were calculated, in a supercell of 112 atoms whose images lie 11.5 Å apart. There, at one mean-value k-point, away from Γ, VASP relaxed 17 defect structures with PBEsol, and then, with r²SCAN+rVV10, the best at each charge that the defect held. A relaxation stops, often at its first step in the second functional, once it is predicted to gain under 4 meV more in the first or 8 meV in the second, and that gain is counted. One that runs out of steps may have up to 50 meV left. The size correction (after Kumagai and Oba) uses a static permittivity of 4.0 to 7.3 by axis. Of three sites it is on the one that is lowest at a charge of −2, by 0.00 and 3.73 eV in PBEsol. Its other charges were started only there, and on another site its levels may differ. Of the four sites that O has, only three were calculated.", "The remaining notes are on the crystal's structure and ground state.", "The gap in r²SCAN+rVV10 is typically 20 to 30% too narrow, by our tests."], "caution": "Some of these results are doubtful; see the notes after them.", "structure": {"cell": {"a": 9.1, "b": 4.899, "c": 7.108}, "sites": [["P", "4c", 0.0943, 0.25, 0.1581], ["P", "4c", 0.2619, 0.25, 0.7972], ["O", "4c", 0.1425, 0.25, 0.6635], ["O", "4c", 0.2257, 0.25, 0.0146], ["O", "4c", 0.4443, 0.25, 0.4133], ["O", "8d", 0.1299, 0.0017, 0.2905]], "relaxed_in": "r²SCAN+rVV10", "starting_structure": "a measured one from the Crystallography Open Database"}, "values": {"host_band_gap_eV": 7.43, "stable_charges": [2, 1, 0, -1, -2], "transition_levels": [{"charges": "+2/+1", "above_valence_band_eV": 0.62, "below_conduction_band_eV": 6.81}, {"charges": "+1/0", "above_valence_band_eV": 2.95, "below_conduction_band_eV": 4.49}, {"charges": "0/-1", "above_valence_band_eV": 4.46, "below_conduction_band_eV": 2.97}, {"charges": "-1/-2", "above_valence_band_eV": 5.04, "below_conduction_band_eV": 2.4}], "formation_energy_with_fermi_level_at_valence_band_top_eV": {"+2": 0.36, "+1": 0.98, "0": 3.93, "-1": 8.39, "-2": 13.43}, "formation_energy_with_fermi_level_in_mid_gap_eV": 3.93, "growth_for_these_energies": {"favours_the_defect": "most", "chemical_potentials_from_elements_at_0_K_eV": {"C": 0.0, "O": -3.03}, "in_equilibrium_with": ["elemental C", "elemental P"]}, "unpaired_electrons": {"+2": 0, "+1": 1, "0": 0, "-1": 1, "-2": 0}, "capture_of_a_carrier": {"charge_before": -1, "captures": "hole", "zero_phonon_line_eV": 4.46, "relaxation_energy_eV": 0.82, "mean_phonon_energy_meV": 163, "huang_rhys_factor": null, "classical_barrier_to_nonradiative_capture_eV": 4.06, "emission_peak_if_radiative_eV": 3.64, "emission_width_at_300_K_eV": 0.86}}, "ground_state": {"method": "r²SCAN+rVV10", "program": "our DFT code", "energy_above_hull_meV_per_atom": 0, "magnetic_order": "none"}, "notes_on_the_results": {"notes": ["Aligned by the mean electrostatic potential, HSE06's valence-band top lies 0.85 eV below r²SCAN+rVV10's, and its conduction-band bottom 0.47 eV above r²SCAN+rVV10's, whose gap is 6.11 eV with the supercell's settings. Unless it is said below, a deep level stays put while those edges move, so its depth changes by that edge's shift.", "At a charge of −2, it has 2 P at 1.58 Å, where O had 2 P at 1.58 Å, and lies 0.3 Å off the site. At a charge of −1, with one unpaired electron and 82% of the atoms' spin on one O and one C, it has 1 O at 1.30 Å and 2 P at 1.72 Å, where O had 2 P at 1.58 Å, and lies 0.3 Å off the site, and one O atom has moved 1.4 Å towards the defect's site. At a charge of 0, it has 1 O at 1.49 Å and 2 P at 1.70 Å, where O had 2 P at 1.58 Å, and lies 0.8 Å off the site. At a charge of +1, with one unpaired electron and 69% of the atoms' spin on one C, it has 1 O at 1.41 Å, where O had 2 P at 1.58 Å (of which 2 P are now 1.80 Å away), and lies 0.8 Å off the site. At a charge of +2, it has 1 O at 1.32 Å, where O had 2 P at 1.58 Å (of which 2 P are now 1.88 Å away), and lies 0.8 Å off the site, and 2 O atoms have moved 0.6 to 0.8 Å towards the defect's site.", "At a charge of −1 the defect can capture a hole from the valence-band top, which frees 4.46 eV. The atoms then move, by 7.9 amu^½ Å in mass-weighted distance, and give 0.82 eV to phonons, so the emission peaks at 3.64 eV. Of that relaxation, 0.35 eV is the correction for the cell's size, mostly for the ions' polarisation beyond it. The motion and its forces are only those within the cell. By the forces that set off that motion, the phonons' mean energy is 163 meV, and so the Huang–Rhys factor is 5.0. That makes the band 0.86 eV wide at half its height in the cold, and 0.86 eV at 300 K. The two states' parabolas cross 4.1 eV up, which is the classical barrier to capture without light. Any error in HSE06's gap passes into these energies. Stiff modes rule the phonons' mean energy, and far softer ones the atoms' motion, so that Huang–Rhys factor can't be trusted. The hole is taken from its band's edge, though by this method it first traps itself in this crystal, by 1.09 eV, which would lower the zero-phonon line by as much. In our tests in GaN, this method's emission peaks were 0.15 to 0.9 eV too low.", "O₂ is taken as no richer than at 1000 K and 1 bar, and all else is at 0 K. With the Fermi level less than 0.72 eV below the conduction-band bottom its energy is below zero, so it would form until it had pushed the Fermi level back.", "The level (+2/+1) lies inside r²SCAN's own valence band, and would leave the gap if it moved with that edge to HSE06's. By this method, the last hole at a charge of +2 is bound hardly more deeply, if at all, than one that traps itself in the perfect crystal, which gains 1.09 eV with its self-interaction avoided. So it may belong or pass to the host, and that charge may not be stable. Only the nearest neighbours are listed, so longer bonds may be left out. HSE06 often makes so wide a gap too narrow, by a few tenths of an eV or, in the widest, by over 2 eV, so levels may lie further from one edge or both than is given, and one just inside the true gap may be missed. The edges' error also passes into the formation energies of charged states, and of those with a shallow or localised carrier."]}, "run_times": {"this_property": ["Our DFT code, r²SCAN single point, 2 runs (28 atoms): 11 s (36 k-points) and 23 s (120 k-points) on 4 vCPUs (Intel Xeon 6975P-C).", "Our DFT code, r²SCAN single point with band energies, 3 runs (28 atoms): from 11 s (72 k-points, bands at 4 k-points) to 34 s (36 k-points, bands at 65 k-points) on 4 vCPUs, summing to 62 s.", "Our DFT code, HSE06 single point with band energies (28 atoms, 16 k-points, bands at 2 k-points): 65 s on 16 vCPUs (AMD EPYC).", "Our DFT code, r²SCAN DFPT Γ-point phonons, permittivity and Born charges with their ground state (28 atoms, 36 k-points, further k-points of its own for the field's response): 40 s on 16 vCPUs (AMD EPYC).", "pydefect, finite-size charge corrections, 19 runs: 2 to 4 s each on 4 vCPUs (AMD EPYC), summing to 44 s.", "Its runs, timed or not, include those on the perfect crystal, and any on an element, but not those behind its hull of competing phases."]}}